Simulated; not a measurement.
{"formula": "C12H28N4O2P2", "space_group": "P-1", "property": "refractive index and optical absorption", "method": {"name": "r²SCAN+rVV10 by independent particles, moved to HSE06's gap, without excitons, local fields, phonons or spin–orbit coupling", "program": "dft", "known_error": "In our tests on three crystals of molecules or rare-gas atoms the refractive index was 6 to 9% too high, partly because their relaxed cells are denser than the measured ones."}, "notes": ["Local fields, which are strong in a molecule or a molecular ion, would lower the index most along its bonds, and can halve the birefringence, though they hardly changed a carbonate's.", "The onsets rest on HSE06's gap, which is too narrow in such crystals, and leave out excitons, which lower a real edge and so take back much of that error, or reverse it. In our two tests, that gap lay 0.3 and 0.4 eV above the measured edge of absorption.", "Coordinates of k are in the reciprocal axes of the conventional cell.", "The remaining notes are on the crystal's structure and ground state.", "In a crystal of molecules, the gap in r²SCAN+rVV10 was typically 35 to 45% narrower than by G₀W₀ in our tests."], "structure": {"cell": {"a": 6.137, "b": 8.088, "c": 8.578, "alpha": 74.47, "beta": 84.43, "gamma": 82.7}, "sites": [["C", "2i", 0.0559, 0.412, 0.0285], ["C", "2i", 0.0924, 0.9687, 0.2877], ["C", "2i", 0.131, 0.3125, 0.9281], ["C", "2i", 0.2689, 0.3846, 0.4778], ["C", "2i", 0.3853, 0.5429, 0.2042], ["C", "2i", 0.4461, 0.0876, 0.2502], ["H", "2i", 0.083, 0.998, 0.6884], ["H", "2i", 0.118, 0.9244, 0.176], ["H", "2i", 0.1136, 0.3571, 0.7986], ["H", "2i", 0.1507, 0.8632, 0.3893], ["H", "2i", 0.1447, 0.3033, 0.5458], ["H", "2i", 0.2115, 0.1836, 0.9741], ["H", "2i", 0.2581, 0.4994, 0.5235], ["H", "2i", 0.3499, 0.5733, 0.0771], ["H", "2i", 0.375, 0.6643, 0.2396], ["H", "2i", 0.4328, 0.3134, 0.4972], ["H", "2i", 0.4963, 0.0529, 0.1352], ["H", "2i", 0.4468, 0.5204, 0.7812], ["H", "2i", 0.5084, -0.0198, 0.3488], ["H", "2i", 0.5262, 0.2001, 0.2509], ["P", "2i", 0.0739, 0.3139, 0.2445], ["O", "2i", 0.1499, 0.6994, 0.6725], ["N", "2i", 0.2088, 0.1182, 0.2745], ["N", "2i", 0.2268, 0.4344, 0.306]], "relaxed_in": "r²SCAN+rVV10", "starting_structure": "a measured one from the Crystallography Open Database"}, "values": {"refractive_index_at_long_wavelengths": 1.64, "electronic_permittivity": 2.68, "refractive_index_at_589_nm": 1.66, "refractive_index_at_589_nm_by_polarisation": {"at 13° from a": 1.6, "at 45° from c": 1.62, "at 37° from b": 1.76}, "birefringence_at_long_wavelengths": 0.13, "birefringence_at_589_nm": 0.156, "abbe_number": 35, "onset_of_direct_absorption_at_1_per_μm_eV": 4.14, "onset_above_band_gap_eV": 0.13, "onset_of_direct_absorption_at_10_per_μm_eV": 5.17, "direct_absorption_at_589_nm_per_μm": 0, "efficiency_of_an_ideal_solar_cell_0.5_μm_thick_by_direct_absorption_percent": 0.0}, "ground_state": {"method": "r²SCAN+rVV10", "program": "dft", "energy_above_hull_meV_per_atom": 160, "magnetic_order": "none"}, "notes_on_the_results": {"notes": ["Every transition is moved up by 1.10 eV, which makes the least direct gap 4.14 eV, as in HSE06. The band gap in HSE06 is 4.02 eV, and without phonons nothing is absorbed between the two.", "The transition across r²SCAN+rVV10's least direct gap, at the zone-boundary point k = (0.5, 0, 0.5), is weak: its Kane energy 2|p|²/m is 0.31 eV, as a mean over polarisations. The first transition at that point whose mean Kane energy is 1 eV or more lies 1.28 eV higher.", "Some polarisation reaches 1 per μm at 4.14 eV, and each has done so by 5.85 eV. But they don't all reach it at once until 6.06 eV.", "Up to 11 eV, the mean ε₂, smoothed by 0.1 eV, has 6 peaks, of which the lowest in energy and the most prominent are 0.48 at 4.3 eV, 2.9 at 5.3 eV, 1.1 at 7.5 eV and 1.7 at 9.0 eV.", "The remaining notes are on the crystal's structure and ground state.", "Its volume ends 8% smaller than in the measured structure from which it began. The calculation leaves out thermal and zero-point expansion."]}, "run_times": {"this_property": ["HSE06 single point with band energies (48 atoms, 24 k-points, bands at 5 k-points): 24 s on 16 vCPUs (AMD EPYC).", "r²SCAN+rVV10 single point with independent-particle optics (48 atoms, 48 k-points, 12-point k-mesh for the optics, 165 bands, k·p interpolation between the k-points): 33 s on 16 vCPUs (AMD EPYC).", "r²SCAN+rVV10 single point with independent-particle optics (48 atoms, 48 k-points, 1 k-point for the optics, 65 empty bands): 21 s on 16 vCPUs (AMD EPYC).", "Together these used 21 vCPU-minutes."]}}